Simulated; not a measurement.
{"fragment": "H2", "formula": "H2", "covered_by": "cymene*, 2 in the cell, or 1.2 a nm²", "abbreviations": {"cymene": "p-cymene, C10H14"}, "face": "Ru(10-15)", "about": "Part of a network of reactions for the thermal atomic layer deposition of Ru on itself. The slab was cut from the crystal at rev-vdW-DF2's lattice (a = 2.711, c = 4.276 Å), and is 7.2 Å thick, with its lowest 50% of atoms held. It has narrow (0001) terraces, between steps of both close-packed sorts. In rev-vdW-DF2's tests of this slab with Cl, CO and an adatom, a finer k-mesh than the energies' moved an energy of adsorption by up to 0.01 eV (0.6%), a wider cell (where the site was the same) by 0.01 eV (0.6%), and more held layers by 0.13 eV (7.0%), where the percentages are of those energies' mean size.", "method": "Plane-wave PAW DFT in our DFT code. rev-vdW-DF2 made the structures and vibrations, from starts that learned potentials proposed, and r²SCAN+rVV10, optB88-vdW and RPBE are single points on those structures. optB88-vdW is close kin to rev-vdW-DF2, so their agreement shows little. RPBE has no dispersion, so it binds large fragments too weakly, to the slab and to each other. A star marks what is adsorbed. Energies are electronic, with no zero-point energy unless they say so. PET-MAD ran with D3 dispersion. The slab is Ru100, with its lowest 50 atoms held, in a cell of 1.69 nm² by 25 Å, with a dipole correction. Its k-mesh is 2×2 shifted for structures and 2×2 shifted for energies, which are extrapolated from a Gaussian smearing of 0.2 eV. Each energy had a search for lower electronic states. rev-vdW-DF2's also tested for a magnet, and the other methods have spin only where it found one. In a bond or a structure the slab's atoms are marked (s) and the layer's (l), and z is from the slab's highest atom under the layer alone. Atoms count as bonded within 1.22 times the sum of their covalent radii plus 0.1 Å, and hollows of different stacking aren't told apart. Wavenumbers are with the slab held still, so by the reduced mass the stretch of a bond to one of its atoms is too low, by up to about half where that atom is much the lighter. The layer is held still too, so the stretch of a heavy atom's bond to one of its light atoms can be several times too low. The layer's copies are spectators, and whatever the equation names is added to them. Every structure has that same count, which stay whole on the slab but are arranged anew, and its energy is taken against the layer alone, as its own search arranged it, which needn't be the lowest way. What is added can squeeze the spectators into the rest of a small cell, which can cost more than on a wide face at this coverage. Only a metal atom that is added, bare or in a complex, may bond to spectators, and not if one of its ligands is their like. Any other bond to one counts as another species, and so as another step. Whether such a layer would form, or last at a process's temperature, isn't tested here.", "the_layer_alone_in_rev-vdW-DF2": {"copies_by_their_bonds": {"C to 1 Ru (×4)": 1, "C to 1 Ru (×6)": 1}}, "known_errors": ["Against 9 binding energies of H, O and small molecules on Ru, Rh and Ir, derived from measurements, the mean absolute error was 0.33 eV (29% of the mean size) in rev-vdW-DF2, 0.49 (43%) in r²SCAN+rVV10, 0.33 (29%) in optB88-vdW and 0.29 (25%) in RPBE. In rev-vdW-DF2, all of them were too strong. RPBE's error is mostly that of NH₃ and two alkanes, which it binds too weakly or not at all. In rev-vdW-DF2, 7 differences between them of over 0.2 eV (0.61 on average) were 25% off, and 100% had the right sign. So rev-vdW-DF2 missed our pass mark (0.2 eV and 25%, with differences under 50% off and 85% right in sign). Trends between faces are barely tested. No measured case had a halogen, a precursor or a large ligand, or was on Mo or a compound.", "That check is of clean faces. Among spectators only two values were checked, water's binding among O on Ru and CO's barrier to burning among O on Rh (with 0.44 of a layer, against the measured 0.5), and the mean absolute error was 0.18 eV (20% of the mean size) in rev-vdW-DF2, 0.33 (37%) in r²SCAN+rVV10, 0.18 (21%) in optB88-vdW and 0.27 (30%) in RPBE. These are too few for a pass.", "A lower arrangement may exist. A fragment that is no step's reactant has seldom had such a start.", "Of 161 random states and tops on covered faces, a search twice as long from another seed found one lower by over 0.1 eV for 29 (18%), by 1.12 eV at most, and only a higher one for 25. It found one for 1 of the 2 that had none.", "In 14 random cases with no spin in the narrower cells, VASP's r²SCAN+rVV10 gave the saddles' heights over their two ends within 0.008 eV of this program's on average (1.0% of their mean size), and 0.04 eV at worst."], "search": "The learned potential PET-MAD relaxed 56 starts, and then 48 changes to the lowest. The starts brought the free molecule down onto the layer or into a hole in it, or took its poses from the clean face, so a lower form may lie behind a barrier. Some were set aside, as it broke up (23 starts). Another learned potential relaxed the lowest again. DFT relaxed 5 of the proposed structures.", "reaction": "H2(g) → H2*", "entrance": "PET-MAD pressed the molecule through the layer onto the slab and lifted it off in several ways, and DFT relaxed only the highest point of the lowest one or two, with the height of its centre held and springs that keep its bonds from stretching far, which can raise it. A point whose layer then moved by over 0.8 Å is passed over, so the easiest way in may be lower. It lay 6.5 Å from the slab, and at -0.01 eV against the free molecule in rev-vdW-DF2. So no clear barrier over the gas was seen, but the potential may hide one further in. The layer moved by up to 0.7 Å in that relaxation, so a point further in may lie higher.", "in_rev-vdW-DF2": {"bonded": "H to 1 Ru (×2)", "bonds_to_the_slab_Å": {"H1–Ru(s)": [1.72], "H2–Ru(s)": [1.73]}, "own_bonds_Å": {"H1–H2": 0.95}, "bader_charge_e": -0.12, "bader_charges_e": {"H1": -0.04, "H2": -0.07}, "work_function_eV": {"the_layer_alone": 3.73, "with_it": 3.52}, "wavenumbers_cm-1": "175 277 323 687 1722 2118", "to_the_nearest_spectators_Å": ["H2–H(l) 2.28", "H2–H(l) 2.62"], "structure_Å": "H1 0.00 0.00 1.40; H2 -0.92 -0.20 1.51; Ru(s) -0.63 -0.19 -0.19; H(l) -2.68 -1.66 1.54; H(l) -1.79 1.63 3.17"}, "notes": ["So that value says nothing of the layer's effect, and isn't given."], "doubts": ["Some of these results are doubtful; see the notes after them."], "notes_on_the_results": {"doubts": ["In rev-vdW-DF2 3 of 5 starts of H2* didn't stay as they were. The lowest of those became 2 H*, 0.82 eV below the given state, which may be short-lived.", "On PET-MAD 23 of 56 starts of H2* broke up, so it may split where it reaches the slab, as most of those starts put it in a ready hole in the layer. Its state is only the lowest that stayed whole."]}, "run_times": ["a search for a fragment's layers with the learned potential PET-MAD (220 atoms): 4,286 s on 16 vCPUs (AMD EPYC).", "anneals by molecular dynamics, and relaxations with a learned potential, and not DFT (148 atoms): 71 s on one shared H100.", "relaxations with a learned potential, and not DFT, 2 runs (148 to 150 atoms): 2 s each on one shared H100.", "rev-vdW-DF2 relaxation of a slab in our DFT code, 9 runs (148 to 150 atoms): 639 to 4,384 s each on 16 vCPUs (AMD EPYC, Intel Xeon).", "rev-vdW-DF2 single point on a slab in our DFT code, with a search for lower electronic states, 6 runs (148 to 150 atoms): 79 to 1,367 s each on 16 vCPUs (AMD EPYC, Intel Xeon).", "a search for a fragment's poses with the learned potential PET-MAD (102 atoms): 306 s on 16 vCPUs (AMD EPYC).", "a search for a fragment's poses among spectators with the learned potential PET-MAD (150 atoms): 1,604 s on 16 vCPUs (Intel Xeon).", "r²SCAN+rVV10 single point on a slab in our DFT code, with a search for lower electronic states, 4 runs (148 to 150 atoms): 308 to 576 s each on 16 vCPUs (AMD EPYC, Intel Xeon).", "optB88-vdW single point on a slab in our DFT code, with a search for lower electronic states, 4 runs (148 to 150 atoms): 98 to 114 s each on 16 vCPUs (AMD EPYC).", "RPBE single point on a slab in our DFT code, with a search for lower electronic states, 4 runs (148 to 150 atoms): 68 to 192 s each on 16 vCPUs (AMD EPYC, Intel Xeon).", "rev-vdW-DF2 force constants of an adsorbate by finite differences in our DFT code (150 atoms): 730 s on 16 vCPUs (AMD EPYC).", "rev-vdW-DF2 relaxation with a molecule's height held in our DFT code, with the learned potential PET-MAD choosing the steps, 2 runs (150 atoms): 202 to 469 s each on 16 vCPUs (AMD EPYC, Intel Xeon)."]}